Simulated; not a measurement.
{"formula": "YbTaF7", "space_group": "P2_1/m", "property": "spin–orbit splittings at the band edges", "method": {"name": "r²SCAN with spin–orbit coupling", "program": "dft", "known_error": "In our tests on 11 semiconductors with no atom heavier than tellurium, r²SCAN's split-off energies were typically 5% under the measured ones (in Carrier and Wei, arXiv:cond-mat/0403409), while its gaps are usually too narrow, and its spin splittings have had only one test against measurement (Sakano et al., arXiv:1205.3005)."}, "notes": ["The bands, and so the gap, were made self-consistent with spin–orbit coupling, with no atom moved.", "The crystal has an inversion, which with time reversal keeps every level twofold, so no band's spins are split.", "Coordinates of k are in the reciprocal axes of the conventional cell.", "The remaining notes are on the crystal's structure and ground state.", "r²SCAN binds trivalent Yb too weakly, by about 0.6 eV for each Yb atom beyond its usual error, and divalent YbCl₂ by 0.4, in our tests against measurement.", "r²SCAN puts ytterbium's filled 4f states too high, so the real gap may be much wider than r²SCAN's.", "The ground state's two gaps alone don't show whether spin–orbit coupling has inverted the bands.", "With spin–orbit coupling a gap in r²SCAN is usually too narrow, unless the bands are inverted, so it needn't be nearer the real one than the gap without."], "values": {"r²SCAN_gap_without_the_coupling_eV": 0.35, "r²SCAN_gap_with_the_coupling_eV": 0.17, "valence_top_at": "near k = (0.25, 0, 0.17)", "conduction_bottom_at": "near k = (0.5, 0.33, −0.5)", "valence_spin_splitting_meV": 0, "valence_spin_splitting_coefficient_α_eV_Å": 0, "conduction_spin_splitting_meV": 0, "conduction_spin_splitting_coefficient_α_eV_Å": 0}, "structure": {"cell": {"a": 4.766, "b": 7.025, "c": 6.499, "beta": 94.09}, "sites": [["Yb", "2e", 0.0301, 0.25, 0.3174], ["Ta", "2e", 0.4746, 0.25, 0.7805], ["F", "2e", 0.1702, 0.25, 0.961], ["F", "2e", 0.6019, 0.25, 0.4953], ["F", "2e", 0.6662, 0.25, 0.0609], ["F", "4f", 0.1913, 0.074, 0.6325], ["F", "4f", 0.312, 0.5167, 0.2177]], "relaxed_in": "r²SCAN", "starting_structure": "a guess, made by putting other elements into another crystal's structure, and relaxing or resizing it with learned potentials"}, "ground_state": {"method": "r²SCAN", "program": "dft", "energy_above_hull_meV_per_atom": 0, "magnetic_order": "none"}, "notes_on_the_results": {"notes": ["Without the coupling, neither edge is a threefold level that lies clear of the other bands, so no split-off energy is given."]}, "run_times": {"this_property": ["r²SCAN+SOC single point with band energies (18 atoms, 72 k-points, with a search for the band edges over many further k-points): 10 s on 16 vCPUs (AMD EPYC)."]}}